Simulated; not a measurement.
{"formula": "NbCrNi", "space_group": "Amm2", "property": "Bader charges", "method": {"name": "r²SCAN, with Bader's analysis of the density", "program": "our DFT code", "known_error": "In our tests on over 100 crystals, our DFT code's and VASP's mean charges of an element differed by 0.01 e in the median, and by about 0.3 e at most, in perchlorates, where our DFT code's match a calculation with all the electrons."}, "notes": ["Sites are numbered by element in the order of the structure's list, and are given only where an element's atoms differ by 0.05 e or more.", "A Bader charge is not an oxidation state: in a salt it's usually smaller, and in an alloy it also counts how the atoms share the space.", "Our own script averages the atoms' charges, and gives any maximum of the density on a bond between two like atoms of a non-metal or metalloid to those atoms.", "Electrons between the atoms, as in an electride, count as an atom's unless the density has a maximum there.", "The remaining notes are on the crystal's structure and ground state.", "r²SCAN puts the magnetic metals Cr, Fe and Co too low in energy beside many of their compounds, so one that has been made can seem unstable, most of all where that element is among its competing phases.", "r²SCAN can give a metal moments that are too large, or that the real one lacks, and can choose the wrong order."], "caution": "The crystal's structure or ground state is in some doubt; see the notes after the results.", "structure": {"cell": {"a": 7.982, "b": 4.821, "c": 8.485}, "sites": [["Nb", "4c", 0.1884, 0, 0], ["Nb", "4c", 0.3163, 0, 0.3305], ["Cr", "4c", 0.2571, 0, 0.6628], ["Cr", "4d", 0, 0.2556, 0.7516], ["Ni", "2a", 0, 0, 0.4984], ["Ni", "2b", 0.5, 0, 0.834], ["Ni", "4e", 0.5, 0.2447, 0.079]], "relaxed_in": "r²SCAN", "starting_structure": "a calculated one from the Materials Project"}, "values": {"mean_charges_e": {"Nb": 0.78, "Cr": 0.02, "Ni": -0.8}, "charges_of_unlike_sites_e": {"Cr1": 0.1, "Cr2": -0.06, "Ni1": -1.09, "Ni2": -0.71, "Ni3": -0.7}, "mean_basin_volumes_Å3": {"Nb": 15.1, "Cr": 12.3, "Ni": 13.3}}, "ground_state": {"method": "r²SCAN", "program": "our DFT code", "energy_above_hull_meV_per_atom": 120, "magnetic_order": "ferrimagnetic", "kind_of_order_is_decided_in_this_method": false}, "notes_on_the_results": {"notes": ["The remaining notes are on the crystal's structure and ground state.", "The magnetic order is undecided, since the lowest states are too close to rank with confidence.", "In its magnetic order, a distortion shifts atoms by up to 0.07 Å, which is averaged out in the structure that is given."]}, "run_times": {"this_property": ["Our DFT code, r²SCAN single point with Bader charges (12 atoms, 600 k-points, spin-polarised): 3.5 min on 16 vCPUs (AMD EPYC)."]}}